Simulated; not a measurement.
{"material": "amorphous As₃₈Sb₂₃Te₃₉", "nominal_atomic_percent": {"As": 38.0, "Sb": 23.0, "Te": 39.0}, "how_its_cells_were_made": "A learned potential (a NEP) cooled 6 melts of about 100 atoms (starting temperature 1200 K) at 0.7 K/ps, under 0.3 GPa, and another, PET-MAD, annealed them. VASP, in r²SCAN+rVV10 without spin, then relaxed each glass's atoms and volume at 0 K. The melts were cooled under a load, which was chosen to bring six trial glasses near their measured densities. So fast a quench leaves more disorder than a real glass has, and the composition may really crystallise or unmix.", "cells": 6, "density": {"method": "The volume that VASP's r²SCAN+rVV10 gave after the learned potential's quench.", "known_error": "It was about 4% under the measured density in 32 chalcogenide glasses and films.", "g_per_cm3": 5.58}, "thermal_conductivity": {"method": "Calculated by the harmonic theory of Allen and Feldman, in r²SCAN+rVV10 without spin, by our plane-wave PAW DFT code. That relaxed each cell's atoms again at its volume, to 0.003 eV/Å, and found its force constants by perturbation theory, at 300 eV and Γ. They were interpolated to 4×4×4 wavevectors, with the long-ranged forces of the Born charges. Those forces are left out in cells 1, 2, 4 and 5, where the filled and empty levels at that k-point, which may be a defect's, lie within 0.5 eV, and the levels there are smeared by 0.05 eV. A mode's diffusivity sums its couplings to the others by the heat flux, and we gave that sum's delta function a Gaussian's standard deviation of 0.31 to 0.33 meV, which is four spacings of the lower half of the modes. The modes have Bose–Einstein statistics, and the structure is frozen at every temperature. Anharmonicity, the long free paths of sound waves, any electrons' heat and a film's interfaces are left out.", "known_error": "It usually reads low, and it failed its check on changes. For about 35 chalcogenide glasses and films at room temperature, it gave a median of about 0.75 of the measured value, and 0.6 to 1.15 for eight in ten. Most bulk selenides read about 0.7, as did Ge₂Sb₂Te₅, the best-measured film, while one laboratory's films and two Te-rich glasses mostly read high. It followed the changes among bulk Ge–Ga–Se glasses, but among like tellurides it did worse than assuming none. Other temperatures are unchecked, and many such glasses soften or crystallise below 600 K.", "numerical_tests": "In tests on about ten chalcogenide cells, another k-point moved the value at 300 K by up to 4%, and the recommended 500 eV by about 1% at most. Leaving out the Born charges' forces lowered it by 2 to 6%. VASP's force constants, with our own sum, gave 7% more in one cell. Twice the atoms moved GeSe₂'s by −1 ± 3%.", "cautions": ["Some of these results are doubtful; see the notes after them."], "at_300_k_w_per_m_k": 0.14, "its_standard_error_over_the_cells": 0.005, "by_cell_at_300_k_w_per_m_k": {"1": 0.162, "2": 0.13, "3": 0.133, "4": 0.142, "5": 0.149, "6": 0.126}, "thermal_diffusivity_at_300_k_mm2_per_s": 0.111, "by_temperature_w_per_m_k": {"100 K": 0.132, "150 K": 0.137, "200 K": 0.139, "250 K": 0.14, "300 K": 0.14, "400 K": 0.141, "500 K": 0.141, "600 K": 0.141}, "notes_on_the_results": {"cautions": ["In cell 1, some interpolated modes away from Γ are imaginary, and are left out."]}}, "minimum_thermal_conductivity": {"method": "Cahill and Pohl's formula, for comparison, with the speeds of sound from Voigt's averages of VASP's r²SCAN+rVV10 elastic constants. For those a learned potential proposed how the ions follow a strain.", "known_error": "It reads high. For about 35 chalcogenides, the value at 300 K was a median 1.3 times the measured one, and 1.1 to 2.1 for eight in ten. Such cells' Young's moduli average about 14% under the measured ones, so the speeds are probably a little low.", "longitudinal_and_transverse_speeds_km_per_s": [2.33, 1.26], "at_300_k_w_per_m_k": 0.27, "at_high_temperature_w_per_m_k": 0.27}, "thermodynamics": {"method": "Our harmonic sums over the same r²SCAN+rVV10 modes of our DFT code, at constant volume.", "known_error": "They weren't checked against measurements. They leave out anharmonicity, expansion, the glass transition and the configurational entropy.", "heat_capacity_j_per_g_k": {"100 K": 0.183, "150 K": 0.208, "200 K": 0.219, "250 K": 0.224, "300 K": 0.227, "400 K": 0.23, "500 K": 0.232, "600 K": 0.233}, "vibrational_entropy_at_300_k_j_per_k_and_mole_of_atoms": 46.0, "zero_point_energy_mev_per_atom": 21.0}, "vibrations": {"method": "Our sums over the same harmonic r²SCAN+rVV10 modes and Allen–Feldman diffusivities of our DFT code, with the cells pooled. A participation ratio is 1 where all atoms share a mode's energy equally.", "known_error": "They weren't checked against measurements. In four cells of various glasses, VASP's wavenumbers agreed within about 5 cm⁻¹ (root mean square). So small a cell describes the lowest band poorly, and overstates a localised mode's participation ratio.", "columns": ["per cent of the modes", "their mean diffusivity in mm²/s", "per cent of the conductivity at 300 K", "their mean participation ratio at Γ", "per cent of the infrared intensity at Γ, by the Born charges of cells 3 and 6"], "by_wavenumber_per_cm": {"0 to 20": [2.8, 0.472, 12.2, 0.38, 0.9], "20 to 40": [10.9, 0.276, 28.1, 0.46, 5.0], "40 to 60": [14.2, 0.19, 25.1, 0.45, 7.4], "60 to 80": [13.6, 0.132, 16.7, 0.42, 12.7], "80 to 100": [10.0, 0.085, 7.9, 0.35, 9.9], "100 to 120": [6.1, 0.046, 2.6, 0.21, 10.1], "120 to 140": [5.9, 0.033, 1.8, 0.16, 18.8], "140 to 160": [7.5, 0.031, 2.1, 0.14, 14.8], "160 to 180": [7.4, 0.021, 1.4, 0.12, 8.5], "180 to 200": [7.4, 0.016, 1.0, 0.1, 4.8], "200 to 220": [6.4, 0.014, 0.7, 0.09, 3.5], "220 to 240": [5.3, 0.006, 0.3, 0.07, 2.5], "240 to 260": [2.3, 0.005, 0.1, 0.06, 1.1], "260 to 280": [0.1, 0.002, 0.0, 0.04, 0.0]}}, "run_times": ["r²SCAN+rVV10 relaxation, perturbation theory and Allen–Feldman sums in our DFT code, 4 runs (98 to 102 atoms): 971 to 3,142 s each on 16 vCPUs (AMD EPYC).", "r²SCAN+rVV10 relaxation, perturbation theory with a field and Allen–Feldman sums in our DFT code, 2 runs (98 to 102 atoms): 1,084 to 3,081 s each on 16 vCPUs (AMD EPYC)."]}